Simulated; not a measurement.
{"material": "amorphous Ta₀.₉Hf₀.₁O₂.₄₅ on GaN", "family": "amorphous insulators on GaN and silicon carbide", "design": {"channel": "GaN", "host": "Ta", "guest": "Hf", "share": 0.1, "nitrogen": 0}, "what": "band alignment of amorphous Ta₀.₉Hf₀.₁O₂.₄₅ on GaN(0001)", "method": "The line-up is the mean of 10 stacks in r²SCAN, and the insulator's edges are the median of 6 vibrating cells in dielectric-dependent PBE0. All were quenched with the learned potential PET-MAD. The channel's edges are HSE06's, with spin–orbit coupling. The code is our DFT code, but for the channel's lattice and spin–orbit shift and the permittivity, which are VASP's. The interfaces are abrupt, with no interlayer. A stack has a gap if r²SCAN gives it over 0.3 eV at its one k-point. The others are averaged in, and the barriers are unsound if they are the majority. The optical permittivity is from r²SCAN in VASP.", "check_against_measurements": {"summary": "Barriers for holes were compared with 18 photoemission values from three groups, mostly of simple oxides on GaN. A change of insulator within one group's values was 0.63 eV off, against 1.03 eV for predicting no change, but among the metal oxides alone it was hardly better than predicting no change. Barriers for electrons failed the same check (1.6 eV off, no better than no change), and oxynitrides, the interface's own dipole and the other properties are unchecked.", "properties": {"barrier for holes": {"bar": "missed, with an error in a change of 0.63 eV, where 0.5 was allowed and predicting no change gives 1.03", "least_change_taken_as_resolved": "0.65 eV"}}, "failed": {"barrier for electrons": "an error in a change of 1.63 eV, against a bar of 0.50 and 1.60 for predicting no change"}}, "known_limit": "Against 12 measured cases on GaN and SiC, ten of this method's conduction edges were within about 0.8 eV, as often high as low. MgO's was about 3 eV too low, and that of an oxide of Al and Ti 1.5 eV too high. So a change in the barrier for electrons between insulators was no better than predicting none.", "caveats": ["By our own rule, a cell is partly crystallised if its cations' strongest Bragg peak is over half a perfect crystal's. Glassy ones have 0.15 to 0.4 of it, and some lie between.", "The hybrid's gaps of these glasses can miss those of real films by about 2 eV either way. Silica's is 9.9 eV against a measured 8.9 (Afanas'ev and Stesmans, 2000), and MgO's barriers on GaN are 2.3 eV for holes and 0.1 for electrons, against a measured 1.2 and 2.8 (Supardan and colleagues, 2019)."], "against_photoemission": "This very pair wasn't compared. In the check's Ta₂O₅ on GaN, the insulator's conduction edge over the channel's valence edge is 0.78 eV above one group's measured value, and the barrier for holes is 0.44 eV above one group's measured value. This design may miss by another amount.", "percent_of_stacks_with_a_gap": 100.0, "channel_gap_ev": 3.154, "values": {"electron_barrier_ev": 1.343, "hole_barrier_ev": 1.128, "insulator_gap_ev": 5.625, "density_g_cm3": 7.038, "optical_permittivity": 3.941}, "standard_errors_of_sampling": {"electron_barrier_ev": 0.114, "hole_barrier_ev": 0.114, "insulator_gap_ev": 0.121, "density_g_cm3": 0.142, "optical_permittivity": 0.052}, "partly_crystallised_but_counted_with_the_rest": {"stacks": "0 of 10", "cells_of_the_glass": "0 of 6"}, "definitions": "The barrier for holes is the channel's valence edge less the insulator's, and that for electrons is the insulator's conduction edge less the channel's. By our own rule, the glass's valence edge passes over one filled level for every 20 anions, which in oxides usually puts it 0.2 to 0.7 eV under the highest, and with nitrogen can put it further. Its conduction edge passes over up to as many empty levels that are spread over fewer than ten atoms.", "run_times": ["r²SCAN and HSE06 on the channel's crystal in our DFT code (4 atoms): 11 s on 16 vCPUs (Intel Xeon).", "melt, quench and vibrations of the glass with PET-MAD, 6 runs (100 atoms): 1,590 to 1,985 s each on 4 vCPUs (AMD EPYC).", "r²SCAN relaxation of the glass in our DFT code, 6 runs (100 atoms): 165 to 435 s each on 16 vCPUs (AMD EPYC, Intel Xeon).", "levels of the glass in our DFT code, once with HSE06 and twice with dielectric-dependent PBE0, 6 runs (100 atoms): 236 to 501 s each on 16 vCPUs (AMD EPYC).", "melt and quench of the insulator on the channel with PET-MAD, 10 runs (277 atoms): 744 to 1,832 s each on 16 vCPUs (AMD EPYC, Intel Xeon).", "r²SCAN relaxation of the stack in our DFT code, 10 runs (367 atoms): 449 to 983 s each on 16 vCPUs (AMD EPYC, Intel Xeon)."]}